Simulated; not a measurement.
{"formula": "SrCa5Mg4", "space_group": "P4/mmm", "property": "relaxed structure and formation energy", "method": {"name": "r²SCAN", "program": "dft", "known_error": "On alloys and other crystals with few anions or none in our tests, it missed measured formation enthalpies by 0.05 eV per atom and volumes by 1.5% on average. Its competing phases and elements may have used any of our builds. Put on one zero, their energies agreed within 0.13 meV per atom in nine of ten, but about one magnetic run in fifty ended in another state."}, "notes": ["A learned potential took the relaxation's first steps, and DFT finished it. No distortion of lower symmetry was looked for, except any that an order of spins or orbitals brings, so the crystal may be unstable against one.", "The hull is built from a list of measured and predicted phases of these elements, in the same method. Most of those were relaxed by a learned potential and then loosely by DFT, which in a few left the potential's cell as it was.", "The states at the Fermi level are averaged over about 0.1 eV.", "A label such as Ca1 counts that element's sites, in the structure's order.", "The formation energy is relative to fcc Sr (ferromagnetic in r²SCAN, unlike the real metal; the moments lower that metal by about 8 meV per Sr atom), fcc Ca and hcp Mg.", "Our list of phases has no other structure of this formula, so none was compared."], "structure": {"cell": {"a": 3.992, "c": 21.924}, "sites": [["Sr", "1a", 0, 0, 0], ["Ca", "1d", 0.5, 0.5, 0.5], ["Ca", "2h", 0.5, 0.5, 0.1397], ["Ca", "2h", 0.5, 0.5, 0.32], ["Mg", "2g", 0, 0, 0.2301], ["Mg", "2g", 0, 0, 0.4109]], "relaxed_in": "r²SCAN", "before_relaxation": {"source": "a calculated one from the Alexandria database", "space_group": "P4/mmm", "cell": {"a": 3.999, "c": 21.592}, "sites": [["Sr", "1a", 0, 0, 0], ["Ca", "1d", 0.5, 0.5, 0.5], ["Ca", "2h", 0.5, 0.5, 0.1377], ["Ca", "2h", 0.5, 0.5, 0.3192], ["Mg", "2g", 0, 0, 0.2283], ["Mg", "2g", 0, 0, 0.4098]]}}, "values": {"formation_energy_eV_per_atom": -0.055, "energy_above_hull_meV_per_atom": 25, "cohesive_energy_eV_per_atom": 1.96, "band_gap_eV": 0.0, "states_at_fermi_level_per_eV_per_atom": 0.9, "unenhanced_sommerfeld_coefficient_mJ_per_K2_per_mol_of_atoms": 2.11, "density_g_per_cm3": 1.83, "volume_Å3_per_atom": 34.94, "magnetic_order": "none", "dimensions_of_bonding": 3, "is_polar": false, "nearest_neighbours_Å": {"Ca–Mg": 3.43, "Sr–Sr": 3.99}, "neighbours": {"Sr": "4 Sr at 3.99 Å and 8 Ca at 4.16 Å [cuboctahedron]", "Ca1": "8 Mg at 3.43 Å and 6 Ca (2 at 3.95 and 4 at 3.99 Å)", "Ca2": "4 Mg at 3.45 Å, 5 Ca (1 at 3.95 and 4 at 3.99 Å) and 4 Sr at 4.16 Å", "Ca3": "8 Mg (4 at 3.44 and 4 at 3.45 Å) and 6 Ca (2 at 3.95 and 4 at 3.99 Å)", "Mg1": "8 Ca (4 at 3.44 and 4 at 3.45 Å)", "Mg2": "8 Ca (4 at 3.43 and 4 at 3.45 Å)"}, "shortest_distances_of_other_pairs_Å": {"Mg–Mg": 3.91}, "lowest_mixture_of_other_formulas": [{"formula": "CaMg2", "space_group": "P6_3/mmc", "share_of_atoms": 0.6, "formation_energy_eV_per_atom": -0.131, "structure_is_from": "the Materials Project"}, {"formula": "Ca", "share_of_atoms": 0.25}, {"formula": "Sr2Ca", "space_group": "P-3m1", "share_of_atoms": 0.15, "formation_energy_eV_per_atom": -0.01, "structure_is_from": "our own calculations"}], "energy_above_that_mixture_meV_per_atom": 25}, "notes_on_the_results": {"notes": ["The relaxed crystal is itself among the listed phases, one from Alexandria.", "No moments survive from a start with parallel spins."]}, "run_times": {"relaxation_and_ground_state": ["The learned potential PET-MAD, first guess at the structure, which DFT may not use (10 atoms): 15 s on 4 vCPUs (AMD EPYC).", "r²SCAN single point, 3 runs (10 atoms): from 10 s (98 k-points, light settings) to 34 s (32 k-points, spin-polarised) on 4 vCPUs (AMD EPYC), summing to 62 s.", "r²SCAN relaxation, 2 runs (10 atoms): 11 s (128 k-points, 5 steps) and 12 s (288 k-points, 4 steps) on 16 vCPUs (AMD EPYC).", "r²SCAN single point with band energies (10 atoms, 128 k-points, bands at 77 k-points): 10 s on 16 vCPUs (AMD EPYC).", "Together these used 14 vCPU-minutes."]}}